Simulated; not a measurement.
{"formula": "K2HfSi3O9", "space_group": "P6_3/m", "property": "spin–orbit splittings at the band edges", "method": {"name": "r²SCAN with spin–orbit coupling", "program": "dft", "known_error": "In our tests on 11 semiconductors with no atom heavier than tellurium, r²SCAN's split-off energies were typically 5% under the measured ones (in Carrier and Wei, arXiv:cond-mat/0403409), while its gaps are usually too narrow, and its spin splittings have had only one test against measurement (Sakano et al., arXiv:1205.3005)."}, "notes": ["The bands, and so the gap, were made self-consistent with spin–orbit coupling, with no atom moved.", "The crystal has an inversion, which with time reversal keeps every level twofold, so no band's spins are split.", "The remaining notes are on the crystal's structure and ground state.", "The gap in r²SCAN is typically 20 to 30% too narrow, by our tests."], "structure": {"cell": {"a": 6.914, "c": 10.197}, "sites": [["K", "4f", "1/3", "2/3", 0.0549], ["Hf", "2b", 0, 0, 0], ["Si", "6h", 0.385, 0.1246, 0.25], ["O", "6h", 0.4845, 0.3962, 0.25], ["O", "12i", 0.0168, 0.7628, 0.6161]], "relaxed_in": "r²SCAN", "starting_structure": "a calculated one from the Open Quantum Materials Database"}, "values": {"r²SCAN_gap_without_the_coupling_eV": 5.61, "r²SCAN_gap_with_the_coupling_eV": 5.61, "valence_top_at": "M", "conduction_bottom_at": "Γ", "valence_spin_splitting_meV": 0, "valence_spin_splitting_coefficient_α_eV_Å": 0, "conduction_spin_splitting_meV": 0, "conduction_spin_splitting_coefficient_α_eV_Å": 0}, "ground_state": {"method": "r²SCAN", "program": "dft", "energy_above_hull_meV_per_atom": 0, "magnetic_order": "none"}, "notes_on_the_results": {"notes": ["Without the coupling, neither edge is a threefold level that lies clear of the other bands, so no split-off energy is given."]}, "run_times": {"this_property": ["r²SCAN+SOC single point with band energies (30 atoms, 48 k-points, with a search for the band edges over many further k-points): 24 s on 16 vCPUs (Intel Xeon)."]}}